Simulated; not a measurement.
{"formula": "SrMgCu2Ga2", "space_group": "P-3m1", "property": "orbital make-up of the electronic states", "method": {"name": "r²SCAN, with Löwdin's projections of the states", "program": "our DFT code", "known_error": "In our tests on 61 crystals, our DFT code and VASP agreed within 0.05 eV on a centre and 1 point on a share nine times in ten, but another choice of orbitals often changes a share by 10 to 60% of itself, and typically moves a centre by 0.1 eV, or by 0.3 for an early metal's d and 0.7 for a metal's p."}, "notes": ["Our DFT code projects the states on free atoms' orbitals, made orthogonal by Löwdin's method, and our own script averages over energy, so counts and shares are approximate.", "A shell's centre is the mean energy of the middle 80% of its filled states, over all its element's atoms, and its marks are the means around their 10% and 90% points. Its count includes its share of the bonds, so a formally empty shell has one too.", "Energies are from the Fermi level, and states are counted down to −12 eV, or −17 for Ga 4s and Ga 4p. A shell may have gaps between its marks, so its centre is a mean and needn't be a level. Weight in a distant band can pull a mark far out, and the centre too.", "Densities of states are of both spins, and are converged to about 5%, except beside narrow peaks and in dips. Those at the Fermi level are averaged over about 0.1 eV, so beside a steep edge they take in its tail.", "The rest of the states lies in shells that aren't named, such as most elements' outer s, or in no orbital, as between the atoms. Most metals' empty p shells aren't projected on, so their neighbours' counts and shares take in part of that weight.", "The empty d shell of Sr is projected on for the shares, and not for the counts.", "The d shell of Sr is wide enough to take in part of the neighbours' states, so its weight at the Fermi level can be too high."], "values": {"filled_shells": {"Cu 3d": {"electrons_per_atom": 9.7, "centre_eV": -3.34, "lower_mark_eV": -4.0, "upper_mark_eV": -2.7}, "Ga 4s": {"electrons_per_atom": 1.5, "centre_eV": -6.34, "lower_mark_eV": -8.6, "upper_mark_eV": -2.0}, "Ga 4p": {"electrons_per_atom": 3.1, "centre_eV": -2.4, "lower_mark_eV": -5.3, "upper_mark_eV": -0.5}}, "states_at_the_fermi_level_per_eV_per_atom": 0.34, "mean_states_per_eV_per_atom_in_ranges_from_the_fermi_level": {"−1.5 to 0 eV": 0.39, "−0.3 to 0 eV": 0.33, "0 to 0.3 eV": 0.36, "0 to 1.5 eV": 0.36}, "shares_at_the_fermi_level_percent": {"Ga 4p": 53, "Sr 4d": 24, "Cu 3d": 8, "Ga 4s": 4, "the rest": 12}, "states_at_the_fermi_level_per_eV_per_atom_of_its_element": {"Sr 4d": 0.49, "Cu 3d": 0.082, "Ga 4s": 0.036, "Ga 4p": 0.54}}, "structure": {"cell": {"a": 4.288, "c": 7.347}, "sites": [["Sr", "1a", 0, 0, 0], ["Mg", "1b", 0, 0, 0.5], ["Cu", "2d", "1/3", "2/3", 0.3353], ["Ga", "2d", "1/3", "2/3", 0.6935]], "relaxed_in": "r²SCAN", "starting_structure": "a calculated one from the Alexandria database"}, "ground_state": {"method": "r²SCAN", "program": "our DFT code", "energy_above_hull_meV_per_atom": 32, "magnetic_order": "none"}, "notes_on_the_results": {"notes": ["Within 1.5 eV of the Fermi level the density of states, per eV and atom and averaged over about 0.1 eV, is highest (0.51) at −0.75 eV. Within 1.5 eV of the Fermi level it is lowest (0.30) at +1.10 eV."]}, "run_times": {"this_property": ["Our DFT code, r²SCAN single point with density of states, 2 runs (6 atoms, 500 k-points, 2,916-point k-mesh for the density of states): 13 to 14 s each on 16 vCPUs (AMD EPYC).", "Of these, the runs added for the analysis of the shells (methods run: r²SCAN) used 3.7 vCPU-minutes.", "Of these, the runs added for the analysis of the Fermi level (methods run: r²SCAN) used 3.5 vCPU-minutes.", "A calculation may also rest on runs that weren't added for it."]}}